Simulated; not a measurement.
{"series": "CHCH2CHC*, on the clean faces of conductors", "what_changes": "the face", "about": "These values are gathered from the members' own records, and the series may have further members that aren't given here. A pair of members is compared in the methods that have both. The methods disagree on it if two put it in opposite orders, each by more than any stated margin, and it's otherwise too close to tell if one is within that margin. Signs are counted likewise. A percentage is null where the mean size is within the margin. Agreement between methods doesn't show that they're right.", "quantities": [{"quantity": "the energy of 4 CH4(g) → CHCH2CHC* + 6 H2(g), in eV", "methods_and_checks": ["Plane-wave PAW DFT. rev-vdW-DF2 made the structures and vibrations, from starts that learned potentials proposed, and r²SCAN+rVV10, optB88-vdW and RPBE are single points on those structures. optB88-vdW is close kin to rev-vdW-DF2, so their agreement shows little, and RPBE has no dispersion, so it binds large fragments too weakly. A star marks what is adsorbed. Each fragment is alone in its cell on a clean face, where a film that grows is crowded and rough. Energies are electronic, with no zero-point energy unless they say so. Against 9 binding energies of H, O and small molecules on Ru, Rh and Ir, derived from measurements, the mean absolute error was 0.33 eV (29% of the mean size) in rev-vdW-DF2, 0.49 (43%) in r²SCAN+rVV10, 0.33 (29%) in optB88-vdW and 0.29 (25%) in RPBE. In rev-vdW-DF2, all of them were too strong. RPBE's error is mostly that of NH₃ and two alkanes, which it binds too weakly or not at all. In rev-vdW-DF2, 7 differences between them of over 0.2 eV (0.61 on average) were 25% off, and 100% had the right sign. So rev-vdW-DF2 missed our pass mark (0.2 eV and 25%, with differences under 50% off and 85% right in sign). Trends between faces are barely tested. No measured case had a halogen, a precursor or a large ligand, or was on Mo or a compound."], "members": [{"member": "Ir(211)", "rev-vdW-DF2": 3.1, "r²SCAN+rVV10": 3.42, "optB88-vdW": 3.21, "RPBE": 4.58}, {"member": "Rh(211)", "rev-vdW-DF2": 3.32, "r²SCAN+rVV10": 3.65, "optB88-vdW": 3.4, "RPBE": 4.81}, {"member": "Ru(0001)", "rev-vdW-DF2": 3.01, "r²SCAN+rVV10": 3.34, "optB88-vdW": 3.18, "RPBE": 4.57}], "agreement": {"margin": 0.05, "all methods but RPBE": {"on_each_member's_sign": {"agree": 3, "disagree": 0}, "on_each_pair's_order": {"agree": 2, "disagree": 0, "too_close_to_tell": 1}}, "all methods": {"on_each_member's_sign": {"agree": 3, "disagree": 0}, "on_each_pair's_order": {"agree": 2, "disagree": 0, "too_close_to_tell": 1}}, "r²SCAN+rVV10 against rev-vdW-DF2": {"on_each_member's_sign": {"agree": 3, "disagree": 0}, "on_each_pair's_order": {"agree": 3, "disagree": 0}, "mean_difference": 0.327, "mean_absolute_difference_as_percent_of_the_mean_size": 10.4, "mean_absolute_difference_in_changes_between_members_as_percent_of_their_mean_size": 3.2}, "optB88-vdW against rev-vdW-DF2": {"on_each_member's_sign": {"agree": 3, "disagree": 0}, "on_each_pair's_order": {"agree": 2, "disagree": 0, "too_close_to_tell": 1}, "mean_difference": 0.12, "mean_absolute_difference_as_percent_of_the_mean_size": 3.8, "mean_absolute_difference_in_changes_between_members_as_percent_of_their_mean_size": 29.0}, "RPBE against rev-vdW-DF2": {"on_each_member's_sign": {"agree": 3, "disagree": 0}, "on_each_pair's_order": {"agree": 2, "disagree": 0, "too_close_to_tell": 1}, "mean_difference": 1.51, "mean_absolute_difference_as_percent_of_the_mean_size": 48.0, "mean_absolute_difference_in_changes_between_members_as_percent_of_their_mean_size": 25.8}}}]}